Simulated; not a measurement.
{"formula": "HgCl", "space_group": "I4/mmm", "property": "relaxed structure and ground state", "method": {"name": "HSEsol", "program": "dft", "in_general": "The crystal is relaxed with density functional theory in a plane-wave PAW code, using HSEsol, a hybrid of PBEsol with a quarter of exact exchange at short range, with spin. DFT starts from a learned potential's guess (PET-MAD or PET-OMat) where that lies near the starting structure, and from the starting structure too where the guess goes far. A few collinear magnetic orders are tried wherever a moment survives, and the relaxation keeps the starting symmetry unless such an order lowers it. All this is at 0 K, for perfectly ordered crystals, without zero-point energy, spin–orbit coupling, a Hubbard U or long-range dispersion forces. Here r²SCAN relaxes each crystal first and searches its magnetic orders. HSEsol then relaxes it again on a coarser k-mesh, and its energy is corrected to the usual mesh by the change that r²SCAN shows between the two. In HSE06, where we tested it, that leaves an error of about 2 meV per atom in an insulator, and up to 20 in a metal. Where both functionals give a crystal no moments and a gap of over 0.15 eV, and r²SCAN shows that the coarser mesh displaces its structure, that is corrected in the same way.", "caveats": ["HSEsol keeps HSE06's screening length, which HSE06's authors chose partly by its agreement with 13 solids' measured band gaps, and this crystal may have been among them."]}, "values": {"volume_Å3_per_atom": 27.43, "density_g_per_cm3": 7.14, "formation_energy_eV_per_atom": -0.651, "band_gap_eV": 3.64, "least_direct_gap_eV": 4.14, "magnetic_order": "none"}, "structure": {"cell": {"a": 4.477, "c": 10.945}, "sites": [["Hg", "4e", 0, 0, 0.1164], ["Cl", "4e", 0, 0, 0.3362]], "relaxed_in": "HSEsol", "starting_structure": "a measured one from the Crystallography Open Database", "before_relaxation": {"space_group": "I4/mmm", "cell": {"a": 4.479, "c": 10.905}, "sites": [["Hg", "4e", 0, 0, 0.119], ["Cl", "4e", 0, 0, 0.3356]]}}, "measured": ["Measured at an unlisted temperature: a = 4.479 Å and c = 10.905 Å (Calos et al., Zeitschrift für Kristallographie 187, 305, 1989; COD 9008395). The relaxed volume is 0.3% larger. In the measured cell, the relaxed fractional coordinates put every atom within 0.03 Å of its measured place."], "notes_on_the_results": {"notes": ["Relaxed HgCl: space group I4/mmm, 4 atoms in the primitive cell, 27.43 Å³ per atom, 7.14 g/cm³", "Neighbours: Hg has 5 Cl (1 at 2.41 and 4 at 3.21 Å) and 1 Hg at 2.55 Å. Cl has 5 Hg (1 at 2.41 and 4 at 3.21 Å).", "The strongest bonds, judged by their lengths, form separate Hg₂Cl₂ groups, and the shortest contact between those is Hg–Cl at 3.21 Å.", "Formation energy: −0.651 eV per atom, from solid Hg (space group R-3m) and Cl₂ molecules.", "Magnetism: no moments.", "r²SCAN had relaxed the crystal to 28.24 Å³ per atom.", "Band gap (HSEsol): 3.64 eV, indirect, from the zone-boundary point k = (0.5, 0, 0.5) to a point near k = (0, 0, 0.67). The least direct gap is 4.14 eV, at a point near k = (0, 0, 0.86). On this structure r²SCAN's gap is 3.07 eV, and its least direct gap is 3.63 eV. Here k is in the reciprocal axes of the conventional cell."]}, "run_times": {"this_calculation": ["r²SCAN single point, 3 runs (4 atoms): from 5 s (32 k-points) to 11 s (400 k-points) on 4 vCPUs (Intel Xeon), summing to 23 s.", "r²SCAN relaxation, 2 runs (4 atoms): 17 s (75 k-points, 7 steps) and 36 s (400 k-points, 2 steps) on 4 vCPUs (Intel Xeon).", "HSEsol relaxation (4 atoms, 32 k-points, 6 steps): 32 s on 16 vCPUs (AMD EPYC).", "r²SCAN single point with band energies, 3 runs (4 atoms, 75 k-points): from 6 s (bands at 62 k-points) to 7 s (bands at 17 k-points) on 4 vCPUs (Intel Xeon), summing to 20 s.", "HSEsol single point with band energies (4 atoms, 75 k-points, bands at 4 k-points): 32 s on 16 vCPUs (Intel Xeon).", "Together these used 23 vCPU-minutes."]}}